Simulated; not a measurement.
{"series": "Core levels after a step on hydroxylated wurtzite ZnO(0001), with 5.6 bridging OH per nm²: ZrL₄ binds at O–H and loses L as HL", "what_changes": "the ligand L", "about": "These values are gathered from the members' own records, and the series may have further members that aren't given here. A pair of members is compared in the methods that have both. The methods disagree on it if two put it in opposite orders, each by more than any stated margin, and it's otherwise too close to tell if one is within that margin. Signs are counted likewise. A percentage is null where the mean size is within the margin. Agreement between methods doesn't show that they're right.", "quantities": [{"quantity": "Zr 3d5/2 binding energy from the clean face's vacuum level, in eV", "methods_and_checks": ["Plane-wave PAW DFT in VASP 6.6.1, as the difference of total energies with and without a core hole, corrected on a surface for the hole's periodic images. Each functional takes the same structure, which r²SCAN+rVV10 in our DFT code relaxed, mostly from a learned potential's proposal. Each element's binding energies are tied to one measured line, so the functionals' agreement on their size shows little, and it's their changes between members that test them. The runs have a frozen core, and on our test molecules r²SCAN's 2p shifts of Al, Si, P and S were on average 6 to 7% larger than all-electron PySCF's, by up to 0.6 eV, and some metals' were off by as large a share or more. A small shift whose initial- and final-state parts nearly cancel can be off by a larger one. A member with unlike atoms of an element gives the sort that its note names. Unless the quantity names an element, that atom can be of another element from one member to the next, as the one that binds comes first. Outside metals each face has its own zero, its vacuum level, so a change of binding energy between faces includes that of their potentials, and spectra wouldn't show it as it stands. Members can differ in their site and coverage, and their own records have the known errors."], "members": [{"member": "Cl", "note": "3d5/2 of Zr in Cl3Zr, bonded to 3 Cl, and to 2 O of the surface; its own record has a doubt; its sort is unchecked against measurements. Its energy was slow to settle, probably as electrons drifted into a level that the hole pulls down, so every functional's value may include some or all of that transfer.", "r²SCAN": 184.75, "HSE06": 184.75, "PBEsol": 184.39}, {"member": "NMe₂", "note": "3d5/2 of Zr in C6H18N3Zr, bonded to 3 N, and to 2 O of the surface; its own record has a doubt; its sort is unchecked against measurements", "r²SCAN": 183.74, "HSE06": 183.69, "PBEsol": 183.51}], "agreement": {"margin": 0.1, "all methods": {"on_each_member's_sign": {"agree": 2, "disagree": 0}, "on_each_pair's_order": {"agree": 1, "disagree": 0}}, "HSE06 against r²SCAN": {"on_each_member's_sign": {"agree": 2, "disagree": 0}, "on_each_pair's_order": {"agree": 1, "disagree": 0}, "mean_difference": -0.025, "mean_absolute_difference_as_percent_of_the_mean_size": 0.0, "mean_absolute_difference_in_changes_between_members_as_percent_of_their_mean_size": 5.0}, "PBEsol against r²SCAN": {"on_each_member's_sign": {"agree": 2, "disagree": 0}, "on_each_pair's_order": {"agree": 1, "disagree": 0}, "mean_difference": -0.295, "mean_absolute_difference_as_percent_of_the_mean_size": 0.2, "mean_absolute_difference_in_changes_between_members_as_percent_of_their_mean_size": 12.9}}}, {"quantity": "shift from the substrate's own line, of a surface atom that the species has changed, in eV", "methods_and_checks": ["Plane-wave PAW DFT in VASP 6.6.1, as the difference of total energies with and without a core hole, corrected on a surface for the hole's periodic images. Each functional takes the same structure, which r²SCAN+rVV10 in our DFT code relaxed, mostly from a learned potential's proposal. Each element's binding energies are tied to one measured line, so the functionals' agreement on their size shows little, and it's their changes between members that test them. The runs have a frozen core, and on our test molecules r²SCAN's 2p shifts of Al, Si, P and S were on average 6 to 7% larger than all-electron PySCF's, by up to 0.6 eV, and some metals' were off by as large a share or more. A small shift whose initial- and final-state parts nearly cancel can be off by a larger one. A member with unlike atoms of an element gives the sort that its note names. Unless the quantity names an element, that atom can be of another element from one member to the next, as the one that binds comes first. Outside metals each face has its own zero, its vacuum level, so a change of binding energy between faces includes that of their potentials, and spectra wouldn't show it as it stands. Members can differ in their site and coverage, and their own records have the known errors."], "members": [{"member": "Cl", "note": "1s of surface O bonded to Zn, and to Zr of the species; its own record has a doubt; its sort is unchecked against measurements. Its polar slab has a field that, by a PBEsol test of one ending, lowers the top's lines against the substrate's own by roughly 0.2 eV, which can be most of a shift.", "r²SCAN": -0.43, "HSE06": -0.34, "PBEsol": -0.52}, {"member": "NMe₂", "note": "1s of surface O bonded to Zn, and to Zr of the species; its own record has a doubt; its sort is unchecked against measurements. Its polar slab has a field that, by a PBEsol test of one ending, lowers the top's lines against the substrate's own by roughly 0.2 eV, which can be most of a shift.", "r²SCAN": -0.74, "HSE06": -0.71, "PBEsol": -0.75}], "agreement": {"margin": 0.1, "all methods": {"on_each_member's_sign": {"agree": 2, "disagree": 0}, "on_each_pair's_order": {"agree": 1, "disagree": 0}}, "HSE06 against r²SCAN": {"on_each_member's_sign": {"agree": 2, "disagree": 0}, "on_each_pair's_order": {"agree": 1, "disagree": 0}, "mean_difference": 0.06, "mean_absolute_difference_as_percent_of_the_mean_size": 10.3, "mean_absolute_difference_in_changes_between_members_as_percent_of_their_mean_size": 19.4}, "PBEsol against r²SCAN": {"on_each_member's_sign": {"agree": 2, "disagree": 0}, "on_each_pair's_order": {"agree": 1, "disagree": 0}, "mean_difference": -0.05, "mean_absolute_difference_as_percent_of_the_mean_size": 8.5, "mean_absolute_difference_in_changes_between_members_as_percent_of_their_mean_size": 25.8}}}]}